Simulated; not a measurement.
{"formula": "Rb2O", "space_group": "Fm-3m", "property": "relaxed structure and ground state", "method": {"name": "B3LYP", "program": "dft", "in_general": "The crystal is relaxed with density functional theory in a plane-wave PAW code, using B3LYP, a hybrid functional that was fitted to molecules, with a fifth of exact exchange, with spin. DFT starts from a learned potential's guess (PET-MAD or PET-OMat) where that lies near the starting structure, and from the starting structure too where the guess goes far. A few collinear magnetic orders are tried wherever a moment survives, and the relaxation keeps the starting symmetry unless such an order lowers it. All this is at 0 K, for perfectly ordered crystals, without zero-point energy, spin–orbit coupling, a Hubbard U or long-range dispersion forces. Here r²SCAN relaxes each crystal first and searches its magnetic orders. B3LYP then relaxes it again on a coarser k-mesh, and its energy is corrected to the usual mesh by the change that r²SCAN shows between the two. In HSE06, where we tested it, that leaves an error of about 2 meV per atom in an insulator, and up to 20 in a metal. Where both functionals give a crystal no moments and a gap of over 0.15 eV, and r²SCAN shows that the coarser mesh displaces its structure, that is corrected in the same way."}, "values": {"volume_Å3_per_atom": 27.07, "density_g_per_cm3": 3.82, "formation_energy_eV_per_atom": -1.005, "band_gap_eV": 2.84, "least_direct_gap_eV": 3.42, "magnetic_order": "none"}, "structure": {"cell": {"a": 6.874}, "sites": [["Rb", "8c", 0.25, 0.25, 0.25], ["O", "4a", 0, 0, 0]], "relaxed_in": "B3LYP", "starting_structure": "a measured one from the Crystallography Open Database", "before_relaxation": {"space_group": "Fm-3m", "cell": {"a": 6.74}, "sites": [["Rb", "8c", 0.25, 0.25, 0.25], ["O", "4a", 0, 0, 0]]}}, "measured": ["Measured at an unlisted temperature: a = 6.740 Å (Wyckoff, Crystal Structures, volume 1, 1963; COD 9009067). The relaxed volume is 6.1% larger."], "notes_on_the_results": {"notes": ["Relaxed Rb₂O: space group Fm-3m, 3 atoms in the primitive cell, 27.07 Å³ per atom, 3.82 g/cm³", "Neighbours: Rb has 4 O at 2.98 Å [RbO₄ tetrahedron]. O has 8 Rb at 2.98 Å [ORb₈ cube]. The shortest Rb–Rb distance is 3.44 Å.", "Formation energy: −1.005 eV per atom, from bcc Rb (space group Im-3m) and O₂ molecules.", "Magnetism: no moments.", "r²SCAN had relaxed the crystal to 25.59 Å³ per atom.", "Band gap (B3LYP): 2.84 eV, indirect, from X to Γ. The least direct gap is 3.42 eV, at Γ. On this structure r²SCAN's gap is 1.65 eV, and its least direct gap is 2.22 eV."]}, "run_times": {"this_calculation": ["r²SCAN single point, 4 runs (3 atoms): from 3 s to 7 s (both of those: 8×8×8 k-mesh) on 4 vCPUs, summing to 17 s.", "r²SCAN relaxation (3 atoms, 5×5×5 k-mesh, 5 steps): 4 s on 4 vCPUs (Intel Xeon).", "B3LYP relaxation (3 atoms, 4×4×4 k-mesh, 5 steps): 7 s on 16 vCPUs (AMD EPYC).", "r²SCAN single point with band energies, 2 runs (3 atoms, 5×5×5 k-mesh): 3 s (bands at 11 k-points) and 7 s (bands at 47 k-points) on 4 vCPUs (AMD EPYC).", "B3LYP single point with band energies (3 atoms, 5×5×5 k-mesh, bands at 1 k-point): 5 s on 16 vCPUs (AMD EPYC).", "Together these used 5.3 vCPU-minutes."]}}